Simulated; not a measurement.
{"formula": "LiNdBe2H8", "space_group": "P-3", "property": "band gap", "method": {"name": "HSE06, without phonons or spin–orbit coupling", "program": "our DFT code", "known_error": "In our tests on six semiconductors with 4f electrons in the core, HSE06's gap was narrower than the measured one, mostly an edge of absorption, by 0.35 eV on average and by up to 0.6."}, "notes": ["HSE06's band edges were sought on its k-mesh, at points where the ground state's bands lie at or near their edges, and where its own levels pointed to a narrower gap. So a place that symmetry doesn't fix is usually taken from those bands, and is only rough.", "Real 4f levels can lie within the gap, and absorb light below it.", "Coordinates of k are in the reciprocal axes of the conventional cell.", "The remaining notes are on the crystal's structure and ground state.", "Nd is calculated as trivalent, with its 4f electrons held in the core, so their moment and levels are left out. Its PAW file is pslibrary's, regenerated with an added f projector that was set by agreement with VASP."], "values": {"band_gap_eV": 3.95, "gap_type": "indirect", "valence_top_at": "near k = (0.16, 0.11, 0.45)", "conduction_bottom_at": "A", "least_direct_gap_eV": 4.06, "least_direct_gap_at": "A"}, "structure": {"cell": {"a": 4.456, "c": 6.576}, "sites": [["Li", "1a", 0, 0, 0], ["Nd", "1b", 0, 0, 0.5], ["Be", "2d", "1/3", "2/3", 0.2546], ["H", "2d", "1/3", "2/3", 0.4815], ["H", "6g", 0.0692, 0.3293, 0.2077]], "relaxed_in": "r²SCAN", "starting_structure": "a calculated one from the Alexandria database"}, "ground_state": {"method": "r²SCAN", "program": "our DFT code", "energy_above_hull_meV_per_atom": 10, "band_gap_eV": 3.33, "magnetic_order_without_4f_moments": "none"}, "run_times": {"this_property": ["Our DFT code, HSE06 single point with band energies (12 atoms, 48 k-points, bands at 3 k-points): 19 s on 16 vCPUs (Intel Xeon)."]}}